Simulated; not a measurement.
{"formula": "K3PH6", "space_group": "Cmc2_1", "property": "band gap", "method": {"name": "HSE06, without phonons or spin–orbit coupling, but for the values that name the coupling", "program": "dft", "known_error": "In our tests on 150 semiconductors to which it gave 1 to 4 eV, HSE06 missed the measured gap by 0.3 eV on average, and was up to about 1 eV too narrow in ionic ones."}, "notes": ["Coordinates of k are in the reciprocal axes of the conventional cell."], "structure": {"cell": {"a": 11.638, "b": 8.989, "c": 7.14}, "sites": [["K", "4a", 0, 0.0013, 0], ["K", "8b", 0.1972, 0.3756, 0.4061], ["P", "4a", 0, 0.3269, 0.7498], ["H", "4a", 0, 0.2758, 0.2293], ["H", "4a", 0, 0.3591, 0.2166], ["H", "8b", 0.0886, 0.3145, 0.8866], ["H", "8b", 0.1766, 0.0928, 0.2398]], "relaxed_in": "r²SCAN", "starting_structure": "a calculated one from the Alexandria database"}, "values": {"band_gap_eV": 3.71, "gap_type": "indirect", "valence_top_at": "zone-boundary point k = (1, 0, 0)", "conduction_bottom_at": "zone-boundary point k = (0, 0, 0.5)", "least_direct_gap_eV": 3.96, "least_direct_gap_at": "zone-boundary point k = (1, 0, 0)", "band_gap_with_spin_orbit_eV": 3.71}, "ground_state": {"method": "r²SCAN", "program": "dft", "energy_above_hull_meV_per_atom": 38, "band_gap_eV": 3.12, "magnetic_order": "none"}, "notes_on_the_results": {"notes": ["Spin–orbit coupling doesn't change the gap in r²SCAN on this structure, and so is taken not to change HSE06's."]}, "run_times": {"this_property": ["HSE06 single point with band energies (20 atoms, 3×3×3 k-mesh, bands at 6 k-points): 27 s on 16 vCPUs (Intel Xeon).", "r²SCAN+SOC single point with band energies (20 atoms, 36 k-points, with a search for the band edges over many further k-points): 42 s on 16 vCPUs (Intel Xeon).", "Together these used 18 vCPU-minutes.", "Of these, the runs added for a study of the band edges with spin–orbit coupling (methods run: r²SCAN+SOC) used 11 vCPU-minutes.", "A calculation may also rest on runs that weren't added for it."]}}